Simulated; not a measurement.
{"formula": "Pu2Pd2In", "space_group": "P4/mbm", "property": "magnetic ground state among collinear orders", "method": {"name": "r²SCAN", "program": "dft", "known_error": "On compounds of Ce, Yb and the actinides in our tests, it told rightly whether a magnet has a net moment or is an antiferromagnet in 29 of 41, and gave moments to 30 of 43 that have no magnetic order."}, "notes": ["The moments are spins alone, and a site's is that within a sphere whose radius is about 0.4 of its atom's shortest bond.", "The values with spin–orbit coupling rest on a further run, with no atom moved and the spins started along c. All the others leave it out.", "A partly filled 5f shell has several states in r²SCAN, and a calculation can end in one that is up to 0.1 eV per atom above the lowest, with another gap and another ranking of the magnetic orders. In our tests, r²SCAN's volumes for metals with moments on plutonium ran from 6% too small to 10% too large.", "The moments on plutonium are the spins alone, without the orbital moment, which opposes the spin and is usually as large or larger. The real moments on plutonium, and their order, may be quite different, and in many such metals they vanish. With five 5f electrons plutonium's real moment is about 1 μB at most, and with six it is zero, so a larger spin here doesn't mean a larger real moment.", "The fillings of the 5f orbitals in these states weren't compared, so some of the difference between them may not be a coupling of the spins.", "DFT can miss strong correlation in the 5f bands of plutonium, so the real states at the Fermi level may be quite different.", "r²SCAN can give a metal moments that are too large, or that the real one lacks, and can choose the wrong order."], "caution": "Some of these results are doubtful; see the notes after them.", "values": {"magnetic_order": "antiferromagnetic", "kind_of_order_is_decided_in_this_method": true, "net_moment_μB_per_formula_unit": 0.0, "site_moments_μB": {"Pu": [4.9, -4.9]}, "with_spin_orbit": {"sizes_of_spin_moments_μB": {"Pu": 4.64}}, "without_it_on_the_same_k_points": {"sizes_of_spin_moments_μB": {"Pu": 4.9}}, "list_of_orders": [{"order": "the ground state's order (spins opposed in all of the Pu–Pu pairs at 3.85 Å, all at 3.87 Å and all at 5.68 Å)", "energy_meV_per_magnetic_atom": -41}, {"order": "spins opposed in none of the Pu–Pu pairs at 3.85 Å, all at 3.87 Å and none at 5.68 Å", "energy_meV_per_magnetic_atom": -18.7}, {"order": "spins opposed in all of the Pu–Pu pairs at 3.85 Å, none at 3.87 Å and all at 5.68 Å", "energy_meV_per_magnetic_atom": -12.2}, {"order": "spins opposed in all of the Pu–Pu pairs at 3.85 Å, all at 3.87 Å and none at 5.68 Å", "energy_meV_per_magnetic_atom": -11.7}, {"order": "parallel spins", "energy_meV_per_magnetic_atom": 0}]}, "structure": {"cell": {"a": 7.675, "c": 3.89}, "sites": [["Pu", "4g", 0.1769, 0.6769, 0], ["Pd", "4h", 0.372, 0.872, 0.5], ["In", "2b", 0, 0, 0.5]], "relaxed_in": "r²SCAN", "starting_structure": "a calculated one from the Materials Project"}, "ground_state": {"method": "r²SCAN", "program": "dft", "energy_above_hull_meV_per_atom": 0}, "notes_on_the_results": {"notes": ["By their coarse meshes of k-points, the list's energies can be several meV off.", "Spins are opposed in all of the Pu–Pu pairs at 3.84 Å and in all at 3.89 Å.", "This is the lowest state found from 11 collinear starts. The list's distances and energies, per Pu, are from rougher runs with fewer k-points, on the structure relaxed from parallel spins. With the two compared states relaxed and with the full k-points, this state lies 43 meV per Pu below parallel spins. The list leaves out further states, from −8.7 up.", "In its magnetic order, a distortion strains the crystal by up to 0.2% and shifts atoms by up to 0.03 Å, which is averaged out in the structure that is given."]}}